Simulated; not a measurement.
{"title": "Dissociative adsorption, on bare β-Ga₂O₃(010): H₂ dissociates at a bond to H", "sort": "dissociative adsorption", "process": "Steps of this sort occur in chemical vapour and atomic layer deposition. These molecules and this surface are one of many combinations that were calculated for comparison, and need not be a working process.", "equation": "H₂ → H* + H*", "notation": "A star marks what is bound to the surface.", "surface": "bare β-Ga₂O₃(010)", "molecules": ["H₂, hydrogen"], "series": [{"series": "on several surfaces: H₂ dissociates at a bond to H", "what_changes": "the surface", "here": "bare β-Ga₂O₃(010)"}, {"series": "on bare β-Ga₂O₃(010): HY dissociates at a bond to H", "what_changes": "the molecule HY", "here": "H₂"}], "method": {"slab": "The slab was cut from the bulk crystal, with 6 planes, of which the lowest 2 are held. Its back is bare and relaxed. The cell has r²SCAN+rVV10's own lattice constants. For this record DFT relaxed all but the 40 held atoms of the slab's 120 (Ga₄₈O₇₂), in a periodic cell of 11.59 by 12.21 Å at 104° (1.37 nm²) that is 22.5 Å high.", "dft": "Plane-wave PAW DFT in our DFT code, with a cutoff of 540 eV (around which the plane waves fade out), the Γ point alone, Gaussian smearing of 0.01 eV and a dipole correction. Each gas is one molecule in a box, at the same cutoff. Structures were converged on r²SCAN+rVV10's own forces, to 0.03 eV/Å unless a doubt says otherwise, by our optimiser, in which a learned potential only chooses the next point. Each energy is then a single point with a search for lower electronic states, magnetic ones included. The values in HSE06-D3(BJ), rev-vdW-DF2, RPBE and ωB97M-V are such single points on r²SCAN+rVV10's structures, and not those methods' own minima or saddles. RPBE has no dispersion term, so can put a state that dispersion binds, as it does a large adsorbed molecule, far too high.", "search": "Paths were searched with the potential PET-MAD (PET-MAD-S 1.6, learned from r²SCAN without spin), with D3(BJ) added. From 8 choices of reacting atoms it relaxed 160 poses with the bonds half made, tried to climb from 17 of them to saddles, and drove the bonds from 20 other starts, and found 20 paths, repeats included. The choices were of these sorts: with the molecule's H brought to an O atom bonded to two Ga, and its H to a Ga atom bonded to three O, across the bond between those; with the molecule's H brought to an O atom bonded to two Ga, and its H to a Ga atom bonded to three O; with the molecule's H brought to an O atom bonded to three Ga, and its H to a Ga atom bonded to three O, across the bond between those; with the molecule's H brought to an O atom bonded to two Ga, and its H to a Ga atom bonded to four O; with the molecule's H brought to an O atom bonded to two Ga, and its H to a Ga atom bonded to four O, across the bond between those; with the molecule's H brought to an O atom bonded to three Ga, and its H to a Ga atom bonded to four O, across the bond between those. A second learned potential made 141 further searches for saddles and relaxed 200 poses of the adsorbed gas. 7 of the lowest paths were then tried in DFT. The record gives one that runs downhill from the gas if there is one, and otherwise the lowest, preferring those without side reactions. Each saddle has a negative curvature in DFT, and was followed down on both sides. A lower path, or another reaction altogether, may exist. Any barrier between the gas and the path's start wasn't searched for in DFT.", "zero_point_terms": "They are harmonic, from the vibrations of 9 atoms at and around the reacting bonds, with all the others held. Each is for r²SCAN+rVV10's own states, and needn't suit a method whose value is between others.", "warnings": "The optimiser's points go through the program's interface for dynamics, which can warn of a trajectory's energy whenever the search jumps to an unrelated structure. A real change of electronic state at a given structure shows against its single point, and is then listed as a doubt."}, "known_errors": ["This sort of step missed our check against measurements. Against 2 measured activation energies of water's and methanol's sticking on Si(001), with zero-point terms added, r²SCAN+rVV10 was off by 0.45 eV on average (123% of their mean size), and too low in each. On the same structures the error was 0.27 eV (74%) in HSE06-D3(BJ), 0.33 eV (92%) in rev-vdW-DF2, 0.15 eV (40%) in RPBE. An apparent activation energy of sticking is only a rough measure of the saddle's energy from the gas. No precursor was checked.", "In 97 random steps of this kind, searched with one potential, a second search with twice the tries found a path more than 0.1 eV lower, or one with no barrier, in 16, where barriers averaged 0.9 eV. Three slower ones hadn't ended, and neither search can find a mechanism that wasn't among its routes.", "On our structures, mostly of non-metals, VASP's single points repeated 133 of r²SCAN+rVV10's barriers to 0.008 eV on average (1% of their mean size), and 159 reaction energies to 0.012 eV (1%). A finer k-mesh moved such values by under 0.01 eV on average (under 1%), and by 0.17 eV at most.", "Energies are electronic ones, extrapolated to no smearing, with no zero-point, thermal or entropy terms and no spin–orbit coupling. They hold for this slab and coverage, and the slab's size wasn't varied for this case."], "reacting_bonds": {"site_and_mechanism": "with the molecule's H brought to an O atom bonded to two Ga, and its H to a Ga atom bonded to three O", "bonds_to_form": ["H122–O111", "H121–Ga101"], "bonds_to_break": ["H122–H121"]}, "outcome": "One saddle was found on the path.", "values": [{"quantity": "barrier", "definition": "The energy of the saddle less that of the path's start.", "eV": {"r²SCAN+rVV10": 0.05, "HSE06-D3(BJ)": 0.06, "rev-vdW-DF2": 0.06, "RPBE": 0.1, "ωB97M-V": 0.14}, "agreement": "The slab's 4 methods with dispersion span 0.09 eV.", "zero_point_term_to_add_eV": {"r²SCAN+rVV10": 0.01}}, {"quantity": "saddle's energy from the gas", "definition": "The energy of the saddle less that of the reactants apart. It's negative where the saddle lies below the gas's level.", "eV": {"r²SCAN+rVV10": -0.21, "HSE06-D3(BJ)": -0.2, "rev-vdW-DF2": -0.12, "RPBE": 0.13, "ωB97M-V": -0.1}, "agreement": "The slab's 4 methods with dispersion agree on the sign, and span 0.11 eV, or 52% of r²SCAN+rVV10's value. RPBE, without dispersion, has the opposite sign to r²SCAN+rVV10.", "zero_point_term_to_add_eV": {"r²SCAN+rVV10": 0.13}}, {"quantity": "reverse barrier", "definition": "The energy of the saddle less that of the path's end.", "eV": {"r²SCAN+rVV10": 0.85, "HSE06-D3(BJ)": 0.91, "rev-vdW-DF2": 0.79, "RPBE": 0.81, "ωB97M-V": 1.0}, "agreement": "The slab's 4 methods with dispersion span 0.21 eV, or 25% of r²SCAN+rVV10's value.", "zero_point_term_to_add_eV": {"r²SCAN+rVV10": -0.09}}, {"quantity": "adsorption energy", "definition": "The energy of the path's start less that of the reactants apart. It's negative where the gas binds, before it reacts. Only places near the reacting sites were searched.", "eV": {"r²SCAN+rVV10": -0.26, "HSE06-D3(BJ)": -0.25, "rev-vdW-DF2": -0.18, "RPBE": 0.03, "ωB97M-V": -0.24}, "agreement": "The slab's 4 methods with dispersion agree on the sign, and span 0.08 eV, or 31% of r²SCAN+rVV10's value.", "zero_point_term_to_add_eV": {"r²SCAN+rVV10": 0.12}}, {"quantity": "reaction energy", "definition": "The energy of the path's end less that of the reactants apart. It's negative where the step releases energy. The product is the minimum in which this path ends, and may not be the lowest.", "eV": {"r²SCAN+rVV10": -1.06, "HSE06-D3(BJ)": -1.1, "rev-vdW-DF2": -0.91, "RPBE": -0.69, "ωB97M-V": -1.11}, "agreement": "The slab's 4 methods with dispersion agree on the sign, and span 0.20 eV, or 19% of r²SCAN+rVV10's value. RPBE, without dispersion, has the same sign as r²SCAN+rVV10.", "zero_point_term_to_add_eV": {"r²SCAN+rVV10": 0.23}}, {"quantity": "reaction energy to the lowest product found", "definition": "The same equation's energy, to the lowest product of a separate search over sites and conformers, which a learned potential proposed and DFT relaxed. No path to that product was calculated. This case's series take this value. Its route or site, before it relaxed: with the molecule's H brought to an O atom bonded to two Ga, and its H to a Ga atom bonded to three O, across the bond between those. In it Ga104 is bonded to H121, O116, O98 and O111; O111 is bonded to H122, Ga104 and Ga85; H121 is bonded to Ga104; H122 is bonded to O111.", "eV": {"r²SCAN+rVV10": -1.58, "HSE06-D3(BJ)": -1.64, "rev-vdW-DF2": -1.41, "RPBE": -1.17, "ωB97M-V": -1.66}, "agreement": "The slab's 4 methods with dispersion agree on the sign, and span 0.25 eV, or 16% of r²SCAN+rVV10's value. RPBE, without dispersion, has the same sign as r²SCAN+rVV10."}], "rate_constants": {"about": "log₁₀ of rates in s⁻¹ over one saddle at one site, by harmonic transition-state theory. Each takes its method's energies, and r²SCAN+rVV10's quantum vibrations of the atoms that the zero-point terms cover, with those under 50 cm⁻¹ raised to that. The spread is that of the methods with dispersion. It isn't the whole error, since tunnelling, other paths, anharmonic motion and the other atoms' entropy are left out. None is given where a barrier is too low for the theory, or from a molecule that the method binds by under 3kT. They haven't been checked against measurements, and aren't rates of growth or etching.", "tables": [{"of": "From the gas over the saddle. It's for a free site and an ideal gas at 1 Torr, and holds while adsorbed molecules mostly desorb again. None is given where they would mostly fill the site.", "rates": [{"celsius": 100, "log10_per_second": {"r²SCAN+rVV10": 5.3, "HSE06-D3(BJ)": 5.1, "rev-vdW-DF2": 4.1, "RPBE": 0.8, "ωB97M-V": 3.9}, "spread_in_decades": 1.4}, {"celsius": 200, "log10_per_second": {"r²SCAN+rVV10": 4.9, "HSE06-D3(BJ)": 4.7, "rev-vdW-DF2": 4.0, "RPBE": 1.3, "ωB97M-V": 3.7}, "spread_in_decades": 1.2}, {"celsius": 300, "log10_per_second": {"r²SCAN+rVV10": 4.6, "HSE06-D3(BJ)": 4.5, "rev-vdW-DF2": 3.8, "RPBE": 1.6, "ωB97M-V": 3.7}, "spread_in_decades": 0.9}, {"celsius": 400, "log10_per_second": {"r²SCAN+rVV10": 4.4, "HSE06-D3(BJ)": 4.3, "rev-vdW-DF2": 3.8, "RPBE": 1.9, "ωB97M-V": 3.6}, "spread_in_decades": 0.8}]}, {"of": "From the path's start over the saddle. The molecule can desorb instead, so this doesn't rank gases by how readily they react.", "rates": [{"celsius": 100, "log10_per_second": {"r²SCAN+rVV10": 11.5, "HSE06-D3(BJ)": 11.4, "rev-vdW-DF2": null, "RPBE": null, "ωB97M-V": 10.2}}, {"celsius": 200, "log10_per_second": {"r²SCAN+rVV10": 11.6, "HSE06-D3(BJ)": 11.5, "rev-vdW-DF2": null, "RPBE": null, "ωB97M-V": null}}]}, {"of": "Backwards from the path's end over the saddle.", "rates": [{"celsius": 100, "log10_per_second": {"r²SCAN+rVV10": 2.6, "HSE06-D3(BJ)": 1.8, "rev-vdW-DF2": 3.4, "RPBE": 3.0, "ωB97M-V": 0.5}, "spread_in_decades": 2.9}, {"celsius": 200, "log10_per_second": {"r²SCAN+rVV10": 4.8, "HSE06-D3(BJ)": 4.2, "rev-vdW-DF2": 5.4, "RPBE": 5.1, "ωB97M-V": 3.1}, "spread_in_decades": 2.3}, {"celsius": 300, "log10_per_second": {"r²SCAN+rVV10": 6.2, "HSE06-D3(BJ)": 5.7, "rev-vdW-DF2": 6.8, "RPBE": 6.5, "ωB97M-V": 4.8}, "spread_in_decades": 2.0}, {"celsius": 400, "log10_per_second": {"r²SCAN+rVV10": 7.2, "HSE06-D3(BJ)": 6.8, "rev-vdW-DF2": 7.7, "RPBE": 7.5, "ωB97M-V": 6.1}, "spread_in_decades": 1.6}]}]}, "notes": ["In the potential, 4 of the 20 paths that were found reached the product with no saddle."], "states": {"about": "All of these are r²SCAN+rVV10's, unless a key names another method. An atom's number is its place in the cell, and a bonded neighbour is any atom within about 1.3 times the sum of the covalent radii, which at a saddle can be a mere contact. Energies count from the surface before the step, with any arriving gas far away. An imaginary wavenumber is from DFT's curvature along a direction that the optimiser's model gave, so its size is a lower limit. Stiff vibrations are the harmonic ones above 1300 cm⁻¹, of the atoms around the reacting bonds alone. A slab's gap and edges are those of the whole thin slab at its k-points, surface states and underside included, so they aren't the material's own. Where a molecule has no bound empty level, its LUMO is a state of its box. The dipole is the whole cell's, and is positive where its positive end is on top.", "in_order": [{"state": "the surface before the step", "is": "a minimum", "bonded_neighbours_Å": {"Ga101": "O110 1.73, O113 1.79, O99 1.83", "O111": "Ga104 1.73, Ga85 1.85"}, "bader_charges_e": {"Ga101": 1.85, "O111": -1.24}, "gap_eV": {"r²SCAN+rVV10": 1.92, "HSE06-D3(BJ)": 3.11}, "band_edges_from_the_vacuum_eV": {"r²SCAN+rVV10": {"highest_filled": -6.41, "lowest_empty": -4.48}, "HSE06-D3(BJ)": {"highest_filled": -7.19, "lowest_empty": -4.08}}, "dipole_e_Å": 0.0}, {"state": "the arriving gas", "is": "a molecule of H₂", "lengths_Å": {"H122–H121": 0.74}, "stiff_vibrations_per_cm": [4432], "bonded_neighbours_Å": {"H121": "H122 0.74", "H122": "H121 0.74"}, "bader_charges_e": {"H121": 0.0, "H122": 0.0}, "homo_lumo_gap_eV": {"r²SCAN+rVV10": 10.91, "HSE06-D3(BJ)": 11.49}}, {"state": "the path's start", "is": "a minimum", "energy_eV": -0.26, "lengths_Å": {"H122–O111": 2.23, "H121–Ga101": 2.14, "H122–H121": 0.76}, "stiff_vibrations_per_cm": [4049], "bonded_neighbours_Å": {"Ga101": "O110 1.74, O113 1.80, O99 1.83", "O111": "Ga104 1.73, Ga85 1.87", "H121": "H122 0.76", "H122": "H121 0.76"}, "bader_charges_e": {"Ga101": 1.87, "O111": -1.25, "H121": -0.07, "H122": 0.11, "sum over the atoms from the gas": 0.03}, "gap_eV": {"r²SCAN+rVV10": 1.96, "HSE06-D3(BJ)": 3.14}, "dipole_e_Å": 0.1}, {"state": "the saddle", "is": "a saddle", "energy_eV": -0.21, "lengths_Å": {"H122–O111": 1.59, "H121–Ga101": 1.86, "H122–H121": 0.84}, "angles_deg": {"H121–H122–O111": 177, "H122–H121–Ga101": 97}, "imaginary_wavenumber_per_cm": 301, "stiff_vibrations_per_cm": [2867], "bonded_neighbours_Å": {"Ga101": "O110 1.75, O113 1.82, O99 1.85, H121 1.86", "O111": "Ga104 1.75, Ga85 1.91", "H121": "H122 0.84, Ga101 1.86", "H122": "H121 0.84"}, "bader_charges_e": {"Ga101": 1.86, "O111": -1.23, "H121": -0.27, "H122": 0.3, "sum over the atoms from the gas": 0.03}, "gap_eV": {"r²SCAN+rVV10": 1.97, "HSE06-D3(BJ)": 3.16}, "dipole_e_Å": 0.09}, {"state": "the path's end", "is": "a minimum", "energy_eV": -1.06, "lengths_Å": {"H122–O111": 0.97, "H121–Ga101": 1.56, "H122–H121": 2.01}, "stiff_vibrations_per_cm": [1901, 3646], "bonded_neighbours_Å": {"Ga101": "H121 1.56, O110 1.79, O113 1.88, O99 1.94", "O111": "H122 0.97, Ga104 1.82, Ga85 2.03", "H121": "Ga101 1.56", "H122": "O111 0.97"}, "bader_charges_e": {"Ga101": 1.71, "O111": -1.26, "H121": -0.41, "H122": 0.61, "sum over the atoms from the gas": 0.21}, "gap_eV": {"r²SCAN+rVV10": 1.97, "HSE06-D3(BJ)": 3.16}, "dipole_e_Å": 0.02, "other_bonds_since_the_reactants": "O90–Ga104 formed"}]}, "structures": {"about": "Positions in Å of the reacting groups and the atoms that hold them, with the vacuum along +z. The slab is periodic in its plane, so two bonded atoms may be printed a cell apart. The minima and saddles are r²SCAN+rVV10's.", "the path's start": "Ga85 4.46 -1.88 12.31; O99 4.22 0.05 12.21; Ga101 4.36 1.34 13.52; Ga104 7.20 -1.45 13.42; O110 5.97 1.94 13.80; O111 5.56 -1.87 13.82; O113 2.84 2.27 13.75; H121 3.97 0.19 15.28; H122 4.35 -0.38 14.94", "the saddle": "Ga85 4.44 -1.88 12.28; O99 4.23 0.04 12.19; Ga101 4.36 1.22 13.61; Ga104 7.20 -1.45 13.41; O110 5.94 1.97 13.77; O111 5.53 -1.79 13.84; O113 2.86 2.24 13.72; H121 4.27 -0.04 14.97; H122 4.73 -0.64 14.60", "the path's end": "Ga85 4.34 -1.88 12.20; O99 4.25 0.00 12.25; Ga101 4.27 1.07 13.87; Ga104 7.28 -1.83 13.15; O110 5.78 2.03 13.73; O111 5.58 -2.07 13.79; O113 2.82 2.25 13.67; H121 4.04 0.05 15.03; H122 5.25 -1.45 14.46"}, "run_times": ["search for the step's paths with the learned potential PET-MAD and D3(BJ) (122 atoms): 3,079 s on 16 vCPUs (AMD EPYC).", "first guesses at the step's saddles with the learned potential PET-MAD and D3(BJ) (122 atoms): 298 s on 16 vCPUs (AMD EPYC).", "searches for saddles and their ends with a learned potential, and not DFT, 3 runs (122 atoms): 7 to 67 s each on one shared H100.", "turning groups about their bonds, with no energies: 2 s on 4 vCPUs (Intel Xeon).", "relaxations with a learned potential, and not DFT, 2 runs (122 atoms): 21 to 43 s each on one shared H100.", "checks of the proposed structures with the learned potential PET-MAD and D3(BJ), 2 runs (122 atoms): 23 to 89 s each on 8 vCPUs (Intel Xeon).", "r²SCAN+rVV10 relaxation in our DFT code, with the learned potential PET-MAD choosing the steps, 8 runs (120 to 122 atoms): 36 to 117 s each on 16 vCPUs (AMD EPYC, Intel Xeon).", "r²SCAN+rVV10 single point in our DFT code, with a search for lower electronic states, 11 runs (120 to 122 atoms): 52 to 154 s each on 16 vCPUs (AMD EPYC, AMD EPYC 9755, Intel Xeon, Intel Xeon 6975P-C).", "r²SCAN+rVV10 relaxation of a molecule in our DFT code, with the learned potential PET-MAD choosing the steps (2 atoms): 12 s on 8 vCPUs (AMD EPYC).", "r²SCAN+rVV10 single point of a molecule in our DFT code, with a search for lower electronic states (2 atoms): 14 s on 8 vCPUs (AMD EPYC).", "r²SCAN+rVV10 search for saddles and their ends in our DFT code, with the learned potential PET-MAD choosing the steps (122 atoms): 913 s on 16 vCPUs (AMD EPYC).", "search for the lowest product with the learned potential PET-MAD and D3(BJ) (122 atoms): 484 s on 16 vCPUs (AMD EPYC).", "rev-vdW-DF2 single point in our DFT code, with a search for lower electronic states, 2 runs (120 to 122 atoms): 39 to 132 s each on 16 vCPUs (AMD EPYC, Intel Xeon).", "RPBE single point in our DFT code, with a search for lower electronic states, 2 runs (120 to 122 atoms): 24 to 44 s each on 16 vCPUs (AMD EPYC, AMD EPYC 9755).", "HSE06-D3(BJ) single point in our DFT code, with a search for lower electronic states (122 atoms): 15 s on one H100.", "ωB97M-V single point in our DFT code, with a search for lower electronic states (122 atoms): 28 s on one H100.", "rev-vdW-DF2 single point of a molecule in our DFT code, with a search for lower electronic states (2 atoms): 13 s on 8 vCPUs (AMD EPYC).", "RPBE single point of a molecule in our DFT code, with a search for lower electronic states (2 atoms): 9 s on 8 vCPUs (AMD EPYC).", "HSE06-D3(BJ) single point of a molecule in our DFT code, with a search for lower electronic states (2 atoms): 14 s on 8 vCPUs (AMD EPYC).", "ωB97M-V single point of a molecule in our DFT code, with a search for lower electronic states (2 atoms): 34 s on 8 vCPUs (AMD EPYC).", "HSE06-D3(BJ) single point in our DFT code, with a search for lower electronic states (120 atoms): 17 s on one H200.", "ωB97M-V single point in our DFT code, with a search for lower electronic states (120 atoms): 25 s on one H200.", "rev-vdW-DF2 single points on 3 structures in our DFT code, with a search for lower electronic states (122 atoms): 197 s on 16 vCPUs (AMD EPYC 9755).", "RPBE single points on 3 structures in our DFT code, with a search for lower electronic states (122 atoms): 88 s on 16 vCPUs (AMD EPYC).", "HSE06-D3(BJ) single points on 3 structures in our DFT code, with a search for lower electronic states (122 atoms): 42 s on one H100.", "ωB97M-V single points on 3 structures in our DFT code, with a search for lower electronic states (122 atoms): 78 s on one H100.", "r²SCAN+rVV10 force constants by finite differences in our DFT code, 4 runs (120 to 122 atoms): 231 to 1,271 s each on 16 vCPUs (AMD EPYC, Intel Xeon).", "r²SCAN+rVV10 force constants by finite differences in our DFT code (2 atoms): 28 s on 8 vCPUs (AMD EPYC)."]}